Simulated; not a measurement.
{"formula": "La4AlSi3", "space_group": "Pmm2", "property": "Bader charges", "method": {"name": "r²SCAN, with Bader's analysis of the density", "program": "our DFT code", "known_error": "In our tests on over 100 crystals, our DFT code's and VASP's mean charges of an element differed by 0.01 e in the median, and by about 0.3 e at most, in perchlorates, where our DFT code's match a calculation with all the electrons."}, "notes": ["Sites are numbered by element in the order of the structure's list, and are given only where an element's atoms differ by 0.05 e or more.", "A Bader charge is not an oxidation state: in a salt it's usually smaller, and in an alloy it also counts how the atoms share the space.", "Our own script averages the atoms' charges, and gives any maximum of the density on a bond between two like atoms of a non-metal or metalloid to those atoms.", "Electrons between the atoms, as in an electride, count as an atom's unless the density has a maximum there.", "The remaining notes are on the crystal's structure and ground state.", "r²SCAN can give a metal moments that are too large, or that the real one lacks, and can choose the wrong order."], "structure": {"cell": {"a": 4.084, "b": 4.577, "c": 11.503}, "sites": [["La", "1a", 0, 0, 0], ["La", "1b", 0, 0.5, 0.4922], ["La", "1c", 0.5, 0, 0.2798], ["La", "1d", 0.5, 0.5, 0.784], ["Al", "1a", 0, 0, 0.701], ["Si", "1b", 0, 0.5, 0.2043], ["Si", "1c", 0.5, 0, 0.5684], ["Si", "1d", 0.5, 0.5, 0.0756]], "relaxed_in": "r²SCAN", "starting_structure": "a calculated one from the Alexandria database"}, "values": {"mean_charges_e": {"La": 1.2, "Al": -0.19, "Si": -1.53}, "charges_of_unlike_sites_e": {"La1": 1.21, "La2": 1.24, "La3": 1.23, "La4": 1.12, "Si1": -1.22, "Si2": -2.17, "Si3": -1.21}, "mean_basin_volumes_Å3": {"La": 26.3, "Al": 22.9, "Si": 29.0}}, "ground_state": {"method": "r²SCAN", "program": "our DFT code", "energy_above_hull_meV_per_atom": 17, "magnetic_order": "ferrimagnetic", "kind_of_order_is_decided_in_this_method": false}, "run_times": {"this_property": ["Our DFT code, r²SCAN single point with Bader charges (8 atoms, 504 k-points, spin-polarised): 43 s on 16 vCPUs (AMD EPYC)."]}}